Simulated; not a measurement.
{"formula": "PbZrO3", "space_group": "Pbam", "property": "a dopant's or impurity's charge states, levels and formation energy", "of": {"defect": "S on O's site", "site": ["O", "4f", 0, 0.5, 0.2687]}, "series": ["Guests on O's site in PbZrO3 (Pbam)", "S on O's site in different crystals"], "results": {"r²SCAN": {"method": {"name": "r²SCAN supercell at one k-point, searched from several starting structures in PBEsol, corrected for its size, and set against HSE06's band edges, with the energies of the states that are stable or nearly so from a larger supercell of 160 atoms", "program": "VASP 6.6.1 for the supercells and the alignment of the band edges, and our DFT code for the host's permittivities, gap in HSE06 and competing phases, with our own scripts for the search, the relaxations and the size correction", "known_error": "As it's run here, against 16 measured levels of s and p elements on a site (12 in Si or Ge), this method was 0.09 eV off on average, or 7% of the gap (34% at worst), where guessing mid-gap is 31% off. That passed our mark. It gave no value for 2 more. The tests of the method as it's run here weren't blind: the calculation, and our rules for which values count, were refined after results on those cases had been seen, though nothing was fitted to them. Formation energies were checked only for 8 interstitial 3d metals in Si, and were 0.43 eV (16%) from measured ones on average, and mostly too low.", "formation_energies": "They are VASP's, all lowered by 0.14 eV, which is our DFT code's difference from it on single points at a charge of 0, each with its own elements. That is because VASP's PAW files here are lighter. At a charge of +6 the shifted energy still lies about 0.11 eV above our DFT code's."}, "values": {"host_band_gap_in_HSE06_eV": 3.85, "stable_charges": [6, 0, -2], "further_charges_may_be_stable": true, "transition_levels": [{"charges": "+6/0", "above_valence_band_eV": 1.03, "below_conduction_band_eV": 2.82}, {"charges": "0/-2", "above_valence_band_eV": 3.72, "below_conduction_band_eV": 0.14}], "formation_energy_with_fermi_level_at_valence_band_top_eV": {"+6": -4.16, "+5": -3.02, "+4": -1.58, "+3": -0.21, "+2": 0.34, "0": 2.05, "-1": 6.04, "-2": 9.48}, "formation_energy_with_fermi_level_in_mid_gap_eV": 2.05, "growth_for_these_energies": {"favours_the_defect": "most", "chemical_potentials_from_elements_at_0_K_eV": {"S": -0.92, "O": -2.09}, "in_equilibrium_with": ["the phases into which the crystal would decompose, in its place", "solid PbS from the Materials Project", "solid PbO from the Materials Project"]}, "capture_of_a_carrier": {"charge_before": 6, "captures": "electron", "zero_phonon_line_eV": 2.71, "relaxation_energy_eV": 1.11, "mean_phonon_energy_meV": 47, "huang_rhys_factor": null, "classical_barrier_to_nonradiative_capture_eV": 0.58, "emission_peak_if_radiative_eV": 1.6, "emission_width_at_300_K_eV": 0.63}}, "bader_charges": {"method": "Bader's partition of r²SCAN's density in our DFT code, on VASP's structures and spins, in units of e. They are usually much smaller than formal charges.", "by_the_cell's_charge": {"+6": {"guest": 1.66, "atom_that_it_replaces": -1.35, "nearest_neighbours": [{"element": "O", "count": 2, "mean_charge": -1.35, "in_the_perfect_crystal": -1.35}]}, "0": {"guest": -1.19, "atom_that_it_replaces": -1.35, "nearest_neighbours": [{"element": "Pb", "count": 2, "mean_charge": 1.35, "in_the_perfect_crystal": 1.38}, {"element": "Zr", "count": 2, "mean_charge": 2.59, "in_the_perfect_crystal": 2.67}]}, "−2": {"guest": -1.18, "atom_that_it_replaces": -1.35, "nearest_neighbours": [{"element": "Pb", "count": 3, "mean_charge": 1.34, "in_the_perfect_crystal": 1.37}, {"element": "Zr", "count": 2, "mean_charge": 2.48, "in_the_perfect_crystal": 2.67}, {"element": "O", "count": 2, "mean_charge": -1.34, "in_the_perfect_crystal": -1.35}]}}}, "second_code": {"method": "Our DFT code repeated the stable states in r²SCAN as single points on VASP's structures and spins, with its own PAW files and its own energies of the elements. It then searched each for a lower electronic state, with the spin free and the atoms held. The structures, the band edges, any change in a larger supercell and any hydrogen-like estimate are taken from the first calculation, so those aren't checked.", "levels_above_valence_band": {"(+6/0)": {"VASP_eV": 1.03, "dft_eV": 1.05, "difference_as_percent_of_the_gap": 0.5}, "(0/−2)": {"VASP_eV": 3.72, "dft_eV": 3.72, "difference_as_percent_of_the_gap": 0.0}}, "formation_energy_from_the_elements_in_mid_gap": {"VASP_eV": 3.35, "dft_eV": 3.22, "difference_as_percent": -4.0}, "search_by_charge": {"+6": "It found no state more than 0.05 eV lower.", "0": "It found no state more than 0.05 eV lower.", "−2": "It found no state more than 0.05 eV lower."}}, "g0w0": {"method": "Our DFT code ran G₀W₀ from r²SCAN, without spin–orbit coupling, on the host's own cell, with a k-mesh of 3×2×2, and on the defect's closed shells, with the supercell's 80 sites and one k-point. A closed shell's quasiparticle gives the level with the atoms held, and our own code corrects that for the cell's size, taking its charge as a point. VASP's energy of the relaxation that follows is added where an electron leaves, and subtracted where one arrives. A level that takes several electrons at once is the mean of its steps. These levels weren't converged in the cell's size or checked against measurements, and a d or f level can depend strongly on the functional from which G₀W₀ starts.", "host's_gap_eV": 4.21, "levels": {"(+6/0)": {"r²SCAN's_level_as_percent_of_HSE06's_gap": 27, "G₀W₀'s_level_above_its_valence_band_eV": 1.06, "as_percent_of_its_gap": 25, "steps": [{"from_charge": 6, "to_charge": 5, "G₀W₀'s_level_with_the_atoms_held_eV": 2.41, "r²SCAN's_relaxation_energy_eV": 1.11, "change_in_a_larger_supercell_eV": -0.08}, {"from_charge": 4, "to_charge": 5, "G₀W₀'s_level_with_the_atoms_held_eV": -0.19, "r²SCAN's_relaxation_energy_eV": 1.31, "change_in_a_larger_supercell_eV": 0.2}, {"from_charge": 4, "to_charge": 3, "G₀W₀'s_level_with_the_atoms_held_eV": 2.34, "r²SCAN's_relaxation_energy_eV": 0.9, "change_in_a_larger_supercell_eV": 0.02}, {"from_charge": 2, "to_charge": 3, "G₀W₀'s_level_with_the_atoms_held_eV": 0.0, "r²SCAN's_relaxation_energy_eV": 0.7, "change_in_a_larger_supercell_eV": -0.24}, {"from_charge": 2, "to_charge": 1, "G₀W₀'s_level_with_the_atoms_held_eV": 4.19, "r²SCAN's_relaxation_energy_eV": 2.77, "change_in_a_larger_supercell_eV": -0.06}, {"from_charge": 0, "to_charge": 1, "G₀W₀'s_level_with_the_atoms_held_eV": 0.12, "r²SCAN's_relaxation_energy_eV": 0.44, "change_in_a_larger_supercell_eV": -0.04}]}}}}, "HSE06": {"method": {"name": "HSE06 supercell at one k-point, with the atoms relaxed from where r²SCAN left them after a search in PBEsol, and corrected for its size, with r²SCAN's changes of energy in a larger supercell of 160 atoms", "program": "Our DFT code, after the semilocal runs in VASP 6.6.1, with our own scripts for the search, the relaxations and the size correction", "known_error": "As it's run here, against 18 measured levels of s and p elements on a site (13 in Si or Ge), this method was 0.08 eV off on average, or 9% of the gap (36% at worst), and mostly too high, where guessing mid-gap is 32% off. That passed our mark. The tests of the method as it's run here weren't blind: the calculation, and our rules for which values count, were refined after results on those cases had been seen, though nothing was fitted to them."}, "values": {"host_band_gap_eV": 3.93, "stable_charges": [6, 0, -2], "further_charges_may_be_stable": true, "transition_levels": [{"charges": "+6/0", "above_valence_band_eV": 1.11, "below_conduction_band_eV": 2.81}, {"charges": "0/-2", "above_valence_band_eV": 3.75, "below_conduction_band_eV": 0.17}]}, "second_code": {"method": "For a random sample, VASP repeated this study in HSE06 with its own PAW files, from the same structures of r²SCAN's, which it relaxed. It shares the host's gap, the step from the supercell's k-point to the valence-band top, the permittivity and r²SCAN's changes in a larger supercell. It tried only the spins that r²SCAN had, and made no search for a lower state.", "levels_above_valence_band": {"(+6/0)": {"dft_eV": 1.11, "VASP_eV": 1.1, "difference_as_percent_of_the_gap": -0.2}, "(0/−2)": {"dft_eV": 3.75, "VASP_eV": 3.75, "difference_as_percent_of_the_gap": 0.1}}, "formation_energy_from_the_elements_in_mid_gap": {"dft_eV": 3.03, "VASP_eV": 3.18, "difference_as_percent": 4.7}}}, "DD-RSH-CAM": {"method": {"name": "DD-RSH-CAM supercell at one k-point, with the atoms relaxed from where r²SCAN left them after a search in PBEsol, and corrected for its size, with r²SCAN's changes of energy in a larger supercell of 160 atoms", "program": "Our DFT code, after the semilocal runs in VASP 6.6.1, with our own scripts for the search, the relaxations and the size correction", "known_error": "As it's run here, against 16 measured levels of s and p elements on a site (13 in Si or Ge), this method was 0.10 eV off on average, or 10% of the gap (42% at worst), and mostly too high, where guessing mid-gap is 31% off. That passed our mark. It gave no value for 2 more. The tests of the method as it's run here weren't blind: the calculation, and our rules for which values count, were refined after results on those cases had been seen, though nothing was fitted to them."}, "values": {"stable_charges": null, "transition_levels": null}, "second_code": {"method": "For a random sample, VASP repeated this study in DD-RSH-CAM with its own PAW files, from the same structures of r²SCAN's, which it relaxed. It shares the host's gap, the step from the supercell's k-point to the valence-band top, the permittivity and r²SCAN's changes in a larger supercell. It tried only the spins that r²SCAN had, and made no search for a lower state."}}}, "agreement": "The functionals r²SCAN and HSE06 agree that this defect can turn positive (a donor level) or negative (an acceptor level), and that it is stable at a charge of +6, 0 and −2. A level counts here however deep it is, and needn't dope the crystal. Further charges may be stable in each. The defect has no settled list of charges in DD-RSH-CAM. Of the levels that can be compared, (0/−2) differs most: r²SCAN and HSE06 put it 97% and 95% of the way up their gaps, and differ by 2% of the gap. Levels that aren't settled in DD-RSH-CAM are left out of this comparison, and may differ more. These results aren't independent: the hybrids start from r²SCAN's structures and spins, or from each other's, and try no other charge, and r²SCAN takes HSE06's band edges.", "formation_energy_from_the_elements_in_mid_gap": {"about": "The guest comes from its element at 0 K, and any atom that it replaces returns to its own, so no compound limits their chemical potentials. The Fermi level is in the middle of HSE06's gap, and each method has its own lowest charge there. The elements have r²SCAN's structures and magnetic orders in each method, but for weak moments and moves worth under 0.05 eV, and any change that r²SCAN found in a larger supercell is added in each. Unless it's noted otherwise, the r²SCAN and rev-vdW-DF2 values are VASP's, shifted by our DFT code's difference from it on single points in r²SCAN. The HSE06 value comes from the same code and supercells as its levels, with no dispersion forces. The rev-vdW-DF2 value comes from single points in VASP on r²SCAN's structures and spins, at each charge within 0.5 eV of the lowest in r²SCAN. HSE06's and rev-vdW-DF2's formation energies haven't been checked against measurements.", "r²SCAN": {"program": "VASP, shifted towards our DFT code", "charge": 0, "energy_eV": 3.22}, "HSE06": {"program": "our DFT code", "charge": 0, "energy_eV": 3.03, "by_charge_with_fermi_level_at_valence_band_top_eV": {"+6": -3.63, "0": 3.03, "−2": 10.54}}, "rev-vdW-DF2": {"program": "VASP, shifted towards our DFT code", "charge": 0, "energy_eV": 3.18}, "agreement": {"on_the_sign": "they agree", "spread_eV": 0.19, "spread_as_percent_of_the_mean_size": 6}}, "explaining_quantities": {"about": "These are for the first supercell, and the charges that came out stable, except those whose energy is only an estimate. Each functional relaxes from the last one's structure, and stops once it's predicted to gain under 8 meV more (16 in r²SCAN, after its first step), so distances may be a few hundredths of an Å off its own minimum, or still the last one's. One k-point can split bonds that should be equal, by as much as 6% for a soft centre in a narrow gap, and so a splitting of that size doesn't show a real distortion. A guest's move off its site may be false too. Orbitals are Kohn–Sham ones at the supercell's one k-point, which misses the band edges, and count from that functional's own valence-band top with no correction for the cell's charge, so they aren't transition levels. The nearest atoms needn't all be bonded.", "host_band_edges_on_r²SCAN's_structure_with_the_mean_potentials_aligned": {"r²SCAN": {"valence_band_top_eV": 0.0, "conduction_band_bottom_eV": 3.27}, "HSE06": {"valence_band_top_eV": -0.44, "conduction_band_bottom_eV": 3.41}}, "host_static_permittivity_in_r²SCAN_principal_values": [45.6, 101.4, 156.6], "r²SCAN": {"moments_and_shares": "within VASP's atomic spheres", "nearest_atoms_of_the_replaced_atom_Å": {"Zr": [2.05, 2.05]}, "by_charge": {"+6": {"nearest_atoms_Å": {"O": [1.54, 1.55]}, "guest_off_its_site_Å": 2.05, "largest_move_of_a_host_atom_Å": 0.79, "the_cell's_moment_μB": 0, "highest_filled_orbital": {"eV": -0.23, "percent_on_the_guest": 1}, "lowest_empty_orbital": {"eV": 1.63, "percent_on_the_guest": 20}}, "0": {"nearest_atoms_Å": {"Zr": [2.45, 2.45], "Pb": [2.92, 2.92]}, "guest_off_its_site_Å": 0.04, "largest_move_of_a_host_atom_Å": 0.4, "the_cell's_moment_μB": 0, "highest_filled_orbital": {"eV": 0.11, "percent_on_the_guest": 24}, "lowest_empty_orbital": {"eV": 3.85, "percent_on_the_guest": 0}}, "-2": {"nearest_atoms_Å": {"Zr": [2.47, 2.53], "Pb": [2.89, 2.92, 3.01, 3.05], "O": [2.97, 3.02, 3.07, 3.07, 3.08]}, "guest_off_its_site_Å": 0.18, "largest_move_of_a_host_atom_Å": 0.79, "the_cell's_moment_μB": 0, "highest_filled_orbital": {"eV": 2.38, "percent_on_the_guest": 1}, "lowest_empty_orbital": {"eV": 3.6, "percent_on_the_guest": 0}}}}, "HSE06": {"moments_and_shares": "Hirshfeld's and Voronoi's, in our DFT code", "nearest_atoms_of_the_replaced_atom_Å": {"Zr": [2.03, 2.03]}, "by_charge": {"+6": {"nearest_atoms_Å": {"O": [1.54, 1.55]}, "guest_off_its_site_Å": 2.06, "largest_move_of_a_host_atom_Å": 0.82, "the_cell's_moment_μB": 0, "highest_filled_orbital": {"eV": -0.27, "percent_on_the_guest": 4}, "lowest_empty_orbital": {"eV": 2.57, "percent_on_the_guest": 21}}, "0": {"nearest_atoms_Å": {"Zr": [2.45, 2.45], "Pb": [2.93, 2.93]}, "guest_off_its_site_Å": 0.05, "largest_move_of_a_host_atom_Å": 0.42, "the_cell's_moment_μB": 0, "highest_filled_orbital": {"eV": 0.13, "percent_on_the_guest": 32}, "lowest_empty_orbital": {"eV": 4.52, "percent_on_the_guest": 1}}, "-2": {"nearest_atoms_Å": {"Zr": [2.48, 2.54], "Pb": [2.9, 2.93, 3.01, 3.04], "O": [2.97, 3.03, 3.05, 3.07, 3.08]}, "guest_off_its_site_Å": 0.17, "largest_move_of_a_host_atom_Å": 0.8, "the_cell's_moment_μB": 0, "highest_filled_orbital": {"eV": 2.57, "percent_on_the_guest": 1}, "lowest_empty_orbital": {"eV": 4.27, "percent_on_the_guest": 1}}}}}, "structure": {"host": {"relaxed_in": "r²SCAN", "relaxed_by": "our DFT code", "cell": {"a": 5.916, "b": 11.826, "c": 8.22}, "sites": [["Pb", "4g", 0.2027, 0.1301, 0], ["Pb", "4h", 0.1936, 0.1242, 0.5], ["Zr", "8i", 0.2397, 0.3762, 0.2504], ["O", "4e", 0, 0, 0.2963], ["O", "4f", 0, 0.5, 0.2687], ["O", "4g", 0.1987, 0.9032, 0], ["O", "4h", 0.2235, 0.8446, 0.5], ["O", "8i", 0.0328, 0.2382, 0.2205]], "starting_structure": "a measured one from the Crystallography Open Database"}, "defect_in_r²SCAN": {"supercell_vectors_Å": [[-5.916, 0.0, 8.22], [5.916, 0.0, 8.22], [0.0, 11.826, 0.0]], "the_16_nearest_atoms_from_the_guest_by_charge_Å": {"+6": [["O", 1.07, -1.11, -0.07], ["O", 0.86, 1.23, -0.4], ["Pb", 0.2, 0.66, 2.44], ["O", -1.77, 1.81, -0.27], ["Pb", 0.08, 0.16, -2.86], ["Zr", 3.05, 0.2, -0.26], ["O", 2.53, 0.46, 1.77], ["Zr", -0.04, -3.13, -0.33], ["Zr", -3.23, 0.37, -0.3], ["Zr", -0.19, 3.27, -0.23], ["O", -0.07, -2.46, -2.27], ["O", 0.05, 2.82, 1.82], ["O", -0.07, -2.9, 1.73], ["O", 2.62, -0.03, -2.27], ["O", -3.23, 0.27, 1.77], ["O", 1.02, -0.98, 3.69]], "0": [["Zr", -1.73, 1.73, -0.19], ["Zr", 1.73, -1.72, -0.19], ["Pb", -1.79, -1.45, 1.79], ["Pb", 1.8, 1.45, 1.79], ["O", -3.06, 0.08, 0.26], ["O", 3.06, -0.07, 0.26], ["O", -1.88, 1.15, -2.24], ["O", 1.89, -1.14, -2.24], ["Pb", -1.7, -1.43, -2.23], ["Pb", 1.71, 1.44, -2.23], ["O", 1.77, -1.96, 1.88], ["O", -1.77, 1.97, 1.88], ["O", -0.33, 3.2, -0.4], ["O", 0.34, -3.21, -0.4], ["O", 0.01, 0.01, 3.76], ["O", -2.66, -2.71, -0.34]], "-2": [["Zr", 1.68, -1.81, -0.01], ["Zr", -1.9, 1.67, 0.01], ["Pb", 1.63, 1.38, 1.95], ["Pb", 1.64, 1.3, -2.03], ["O", -1.24, 1.74, 2.07], ["Pb", -1.67, -1.44, -2.05], ["O", -1.91, 0.98, -2.12], ["Pb", -1.81, -1.54, 1.91], ["O", -3.05, -0.06, 0.34], ["O", 1.89, -1.24, -2.09], ["O", 3.05, -0.22, 0.41], ["O", -0.41, 3.15, -0.27], ["O", 0.27, -3.28, -0.22], ["O", 1.68, -2.05, 2.04], ["O", 2.61, 2.59, -0.14], ["O", -2.73, -2.87, -0.07]]}}}, "notes": {"on all the methods": ["The perfect crystal gains by a distortion that a defect or a carrier set off in another calculation, so it is probably unstable at 0 K. These numbers count from the undistorted form, and a state whose cell has taken up that distortion comes out too low.", "Charges from +6 to −2 were calculated, in a supercell of 80 atoms whose images lie 10.1 Å apart. There, at one mean-value k-point, away from Γ, VASP relaxed 263 defect structures with PBEsol, and then, with r²SCAN, the best at each charge that the defect held. A relaxation stops, often at its first step in the second functional, once it is predicted to gain under 4 meV more in the first or 8 meV in the second (16 after its first step), and that gain is counted. One that runs out of steps may have up to 50 meV left. The size correction (after Kumagai and Oba) uses a static permittivity of 46 to 157 by axis. Of the structures in PBEsol, 88 began from random distortions on the reported site, at charges of +6, +5, +4, +2, +1, 0, −1 and −2, and 16 of these came to no usable end. Where PBEsol left other forms near the best there, the lowest few were relaxed in r²SCAN too. Last, 14 in PBEsol began from the best structure of a nearby charge, which led to a lower state at a charge of +4 and +3. That stage, with its finds carried to nearby charges, lowered the first supercell's own state by 0.14 eV at +4 and 0.16 eV at +3. Each of three sites of O had its own search through the charges. The numbers here are for the site O2, on which the defect costs least in r²SCAN, to within 0.1 eV, in mid-gap. Of the five sites that O has, only three were calculated.", "An electron that might trap itself beside it wasn't sought.", "An element's sites are numbered in the order in which the structure lists them.", "Every value leaves out spin–orbit coupling, which in r²SCAN narrows the host's gap by 0.29 eV (9%).", "The host was relaxed with its symmetry kept. On a coarser k-mesh that both codes took, VASP's gap with the supercell's PAW files differs from our DFT code's in HSE06 by +0.016 eV (+0.4%), and in DD-RSH-CAM by +0.048 eV (+1.1%). The conduction-band bottom is set by our DFT code's gap, so depths below it from VASP's cells would change by as much against VASP's own.", "DD-RSH-CAM's share of exact exchange comes from the electronic permittivity in r²SCAN, and wasn't made self-consistent. Fitted to the screening in the random-phase approximation on r²SCAN's bands, its inverse range is 1.36 Å⁻¹.", "The search can still miss a lower structure. In 91 settled defects of a random sample, twelve further random starting structures at each charge that they held lowered the least energy at some Fermi level by over 0.1 eV in 11, in r²SCAN's first supercell. The median of those falls was 0.4 eV (17% of the gap), and the largest 1.9 eV. Counting unstable charges too, 27 of 424 states fell by over 0.1 eV. This record's values include no such further random structures.", "At a charge of +4 and +3, the search's last stage replaced its earlier state, for a gain of under 0.5 eV. That earlier state could still be the lower in a larger supercell or a hybrid.", "To scale any error here, 0.1 eV is 2.6% of this crystal's gap in HSE06. The tests and other runs of ours that the methods' notes cite mostly used earlier builds of the programs."], "on r²SCAN": ["Aligned by the mean electrostatic potential, HSE06's valence-band top lies 0.45 eV below r²SCAN's, and its conduction-band bottom 0.14 eV above r²SCAN's, whose gap is 3.27 eV with the supercell's settings. Unless it is said below, a deep level stays put while those edges move, so its depth changes by that edge's shift.", "With r²SCAN, VASP also relaxed the states that are stable or nearly so in a larger supercell, of 160 atoms whose images lie 14.4 Å apart, and corrected them likewise. That changed their energies by +0.15 eV at +6, +0.07 eV at +5, +0.27 eV at +4, +0.29 eV at +3, +0.05 eV at +2, −0.01 eV at +1, −0.05 eV at 0, 0.00 eV at −1 and +0.04 eV at −2. The results include those changes, while the structures and the relaxation that follows a capture are the first cell's. Any other charge takes the change of the nearest one that was repeated. Counting from the valence-band top, the first cell alone gave (+6/0) at 1.07 eV; (0/−2) at 3.67 eV.", "The level (+6/0) takes more than one electron at once (negative U), and there the charge +5 lies 0.11 eV higher, +4 lies 0.51 eV higher, +3 lies 0.85 eV higher, +2 lies 0.37 eV higher and +1 lies 0.34 eV higher with its hole self-trapped (and its self-interaction taken out). The level (0/−2) takes more than one electron at once (negative U), and there the charge −1 lies 0.27 eV higher.", "At a charge of 0, it has 2 Zr at 2.45 Å and 2 Pb at 2.92 Å, where O had 2 Zr at 2.04 Å and 2 Pb at 3.01 Å. At a charge of −2, it has 2 Zr at 2.47 to 2.53 Å, 3 Pb at 2.89 to 3.01 Å and 2 O at 2.97 to 3.02 Å, where O had 2 Zr at 2.04 Å, 1 Pb at 3.01 Å and 2 O at 3.06 to 3.11 Å, and one O atom has moved 0.8 Å off its site. At a charge of +6, it has 2 O at 1.55 Å, where O had 2 Zr at 2.04 Å (of which 2 Zr are now 3.15 to 3.27 Å away), and lies 2.1 Å off the site, and one Pb atom has moved 0.8 Å away from the defect's site.", "At a charge of +2 it or the atoms near it can rearrange, but the best such structure that was found misses being stable by 0.37 eV where it comes nearest: it has 1 O at 1.71 Å, where O had 2 Zr at 2.04 Å (of which 2 Zr are now 2.49 to 2.57 Å away), and lies 0.3 Å off the site, and one O atom has moved 1.2 Å towards the defect's site.", "These energies put the crystal 34 meV per atom above its competing phases of other formulas, so it is taken as level with them, which narrows the chemical potentials' range or fixes them.", "At a charge of +6 the defect can capture an electron from the conduction-band bottom, which frees 2.71 eV. The atoms then move, by 9.8 amu^½ Å in mass-weighted distance, and give 1.11 eV to phonons, so the emission peaks at 1.60 eV. Of that relaxation, 0.27 eV is the correction for the cell's size, mostly for the ions' polarisation beyond it. The motion and its forces are only those within the cell. By the forces that set off that motion, the phonons' mean energy is 47 meV. That makes the band 0.53 eV wide at half its height in the cold, and 0.63 eV at 300 K. The two states' parabolas cross 0.58 eV up, which is the classical barrier to capture without light. Any error in HSE06's gap passes into these energies. This capture is at the level (+6/+5), 1.14 eV above the valence-band top and 2.71 eV below the conduction-band bottom. That isn't among the levels above, since the state at a charge of +5 misses being stable by 0.11 eV where it comes nearest. In that state, with one unpaired electron and 32% of the atoms' spin on one S, it has 2 O at 1.55 Å, where O had 2 Zr at 2.04 Å (of which 2 Zr are now 3.15 to 3.26 Å away), and lies 2.1 Å off the site, and 2 Pb atoms have moved 0.7 to 0.8 Å off their sites. Stiff modes rule the phonons' mean energy, and far softer ones the atoms' motion, so that Huang–Rhys factor can't be trusted. In our tests of an earlier version of this method in GaN, emission peaks were 0.15 to 0.9 eV too low, or 4 to 26% of its gap.", "At a charge of +6 at least one starting structure didn't settle, or moved atoms too far out for this cell, and is left out. That near the conduction-band bottom, and at so high a charge, (0/−2) may not lie in the gap at all, given the error of the correction for the cell's size. At a charge of +6 the correction for the cell's size is 1.2 eV. It takes the charge as a point, and hasn't been tested here at so high a charge, so what rests on that state is less sure than usual.", "The levels on the other sites are only for information, and are from r²SCAN's energies in the first supercell, counted from HSE06's valence-band top. On O1 it costs 0.41 eV more in mid-gap, and has (+4/0) at 1.11 eV; (0/−2) at 3.67 eV; (−2/−4) at 3.77 eV, though that isn't settled. On O3 it costs 0.47 eV more in mid-gap, and has (+6/+2) at 1.13 eV; (+2/0) at 1.17 eV; (0/−2) at 3.70 eV. On O1 the levels aren't settled, since at a charge of −4 a rearrangement reached the far half of the cell. Started from the same rearrangement, the perfect supercell gains nothing that matters in PBEsol, so the rearrangement is the defect's own, and reaches too far for this cell. So a lower state on another site may have been missed.", "With the Fermi level at the valence-band top, the formation energy is 1.35 eV at a charge of +1. By these runs that charge is never stable.", "O₂ is taken as no richer than at 1000 K and 1 bar, and all else is at 0 K. With the Fermi level less than 0.69 eV above the valence-band top its energy is below zero, so it would form until it had pushed the Fermi level back.", "The level (0/−2) lies inside r²SCAN's own conduction band, and would leave the gap if it moved with that edge to HSE06's. In such a compound of Pb, HSE06's gap may be too wide as well as too narrow, and the levels' depths err with it. The edges' error also passes into the formation energies of charged states, and of those with a shallow or localised carrier.", "The chemical potentials rest on energies at 0 K in r²SCAN, by our DFT code, of the elements, the host and any competing phases, each relaxed within its symmetry and searched for lower magnetic states in small cells. Those phases were picked from lists of known and predicted crystals by earlier calculations and learned potentials' estimates, so one may have been missed. Unmeasured cells that seem to be only the host with a little of the guest weren't counted.", "The formation energy depends only on the difference between the two chemical potentials, and other pairs may give the same.", "Between the charges 0 and −2 this S's Bader charge changes by only 0.01 e, so the carriers that make that difference probably lie mostly on the host's atoms.", "No charge more positive than +6 was calculated, though it may reach one, so a level may be missing, and the formation energy too high.", "At a charge of +6 it has moved so far that it is really an interstitial beside a vacancy.", "Only the nearest neighbours are listed, so longer bonds may be left out."], "on HSE06": ["Our DFT code then relaxed the perfect cell and ten of the defect's structures in HSE06, on the same lattice. The perfect cell's atoms moved by up to 0.05 Å, which gained 0.08 eV, and the defect's structures were given the same moves beforehand. The valence-band top and the gap of 3.92 eV are HSE06's by our DFT code for the crystal's own cell, whose atoms were relaxed likewise, but on a k-mesh and with its symmetry kept. That widened the gap by 0.07 eV.", "At each structure's end our DFT code searched for a lower electronic state, with the net spin free. The atoms were held in that search, so it can miss a state that is lower only once they have moved. For the states that count it found none more than 0.03 eV lower.", "With r²SCAN, VASP also relaxed the states that are stable or nearly so in a larger supercell, of 160 atoms whose images lie 14.4 Å apart, and corrected them likewise. That changed their energies by +0.15 eV at +6, +0.07 eV at +5, +0.27 eV at +4, +0.29 eV at +3, +0.05 eV at +2, −0.01 eV at +1, −0.05 eV at 0, 0.00 eV at −1 and +0.04 eV at −2. HSE06 wasn't run in that cell, and its energies at those charges are given the same changes. Any other charge takes the change of the nearest one that was repeated.", "As the Fermi level rises through the gap, the defect's charge goes from +6 to 0, then −2. (+6/0) lies 1.11 eV above the valence-band top and 2.81 eV below the conduction-band bottom. It takes more than one electron at once (negative U), and there the charge +5 lies 0.07 eV higher, +4 lies 0.69 eV higher, +3 lies 0.94 eV higher, +2 lies 0.34 eV higher and +1 lies 0.59 eV higher. (0/−2) lies 3.75 eV above the valence-band top and 0.17 eV below the conduction-band bottom. It takes more than one electron at once (negative U), and there the charge −1 lies 0.30 eV higher.", "Counting from the valence-band top, the study from r²SCAN's energies, in HSE06's gap of 3.85 eV on r²SCAN's structure, has (+6/0) at 1.03 eV; (0/−2) at 3.72 eV.", "At a charge of 0, it has 2 Zr at 2.45 Å and 2 Pb at 2.93 Å, where O had 2 Zr at 2.03 Å and 2 Pb at 3.05 Å. At a charge of −2, it has 2 Zr at 2.48 to 2.54 Å, 3 Pb at 2.90 to 3.01 Å and 1 O at 2.97 Å, where O had 2 Zr at 2.03 Å, 1 Pb at 3.05 Å and 1 O at 3.10 Å, and one O atom has moved 0.8 Å off its site. At a charge of +6, it has 2 O at 1.54 Å, where O had 2 Zr at 2.03 Å (of which 2 Zr are now 3.16 to 3.27 Å away), and lies 2.1 Å off the site, and one Pb atom has moved 0.8 Å away from the defect's site.", "At a charge of +2 it can rearrange, but the best such structure that was found misses being stable by 0.34 eV where it comes nearest: it has 1 O at 1.69 Å, where O had 2 Zr at 2.03 Å (of which 2 Zr are now 2.48 to 2.56 Å away), and lies 0.3 Å off the site, and one O atom has moved 1.2 Å towards the defect's site.", "The defect's own relaxation in HSE06 gained 0.11 eV at +6, 0.13 eV at +5, 0.13 eV at +4, 0.11 eV at +3, 0.05 eV at +2, 0.03 eV at +1, 0.03 eV at 0, 0.04 eV at −1 and 0.05 eV at −2.", "The following capture's numbers are only for information, and aren't settled, since one of its two states isn't counted as stable. At a charge of +6 the defect can capture an electron from the conduction-band bottom, which frees 2.74 eV. The atoms then move, by 13.1 amu^½ Å in mass-weighted distance, and give 1.32 eV to phonons, so the emission peaks at 1.42 eV. Of that relaxation, 0.21 eV is the correction for the cell's size, mostly for the ions' polarisation beyond it. The motion and its forces are only those within the cell. By the forces that set off that motion, the phonons' mean energy is 45 meV, and so the Huang–Rhys factor is 29. That makes the band 0.58 eV wide at half its height in the cold, and 0.69 eV at 300 K. The two states' parabolas cross 0.38 eV up, which is the classical barrier to capture without light. Any error in HSE06's gap passes into these energies. This capture is at the level (+6/+5), 1.19 eV above the valence-band top and 2.74 eV below the conduction-band bottom. That isn't among the levels above, since the state at a charge of +5 misses being stable by 0.07 eV where it comes nearest. In that state, with one unpaired electron and 35% of the atoms' spin on one S, it has 2 O at 1.54 Å, where O had 2 Zr at 2.03 Å (of which 2 Zr are now 3.17 to 3.38 Å away), and lies 2.2 Å off the site, and 2 Pb atoms have moved 0.8 Å off their sites.", "At a charge of +6 at least one starting structure didn't settle, or moved atoms too far out for this cell, and is left out. That near the conduction-band bottom, and at so high a charge, (0/−2) may not lie in the gap at all, given the error of the correction for the cell's size. At a charge of +6 the correction for the cell's size is 0.2 eV. It takes the charge as a point, and hasn't been tested here at so high a charge, so what rests on that state is less sure than usual.", "The levels on the other sites are only for information, and are from r²SCAN's energies in the first supercell, counted from HSE06's valence-band top. On O1 it costs 0.41 eV more in mid-gap, and has (+4/0) at 1.11 eV; (0/−2) at 3.67 eV; (−2/−4) at 3.77 eV, though that isn't settled. On O3 it costs 0.47 eV more in mid-gap, and has (+6/+2) at 1.13 eV; (+2/0) at 1.17 eV; (0/−2) at 3.70 eV. On O1 the levels aren't settled, since at a charge of −4 a rearrangement reached the far half of the cell. Started from the same rearrangement, the perfect supercell gains nothing that matters in PBEsol, so the rearrangement is the defect's own, and reaches too far for this cell. So a lower state on another site may have been missed.", "In such a compound of Pb, HSE06's gap may be too wide as well as too narrow, and the levels' depths err with it.", "No charge more positive than +6 was calculated, though it may reach one, so a level may be missing, and the formation energy too high.", "At a charge of +6 it has moved so far that it is really an interstitial beside a vacancy.", "Only the nearest neighbours are listed, so longer bonds may be left out."], "on DD-RSH-CAM": ["Our DFT code then relaxed the perfect cell and ten of the defect's structures in DD-RSH-CAM, on the same lattice. The perfect cell's atoms moved by up to 0.17 Å, which gained 0.35 eV, and the defect's structures were given the same moves beforehand. The valence-band top and the gap of 4.42 eV are DD-RSH-CAM's by our DFT code for the crystal's own cell, whose atoms were relaxed likewise, but on a k-mesh and with its symmetry kept. That widened the gap by 0.08 eV. DD-RSH-CAM's share of exact exchange falls from 100% at short range to 18% at long range, which is the inverse of the crystal's electronic permittivity, and is half way between at 0.4 Å. Where a band edge is made of d levels whose shell isn't full, DD-RSH-CAM's gap can be far too wide: by 1 to 3 eV in the monoxides from MnO to NiO (Liu et al., 2020, J. Phys.: Condens. Matter 32, 015502). In our tests it is 0.7 eV too wide in TiO₂, whose shell is empty, and in LiCoO₂, whose cobalt has no moment, it is 6.5 eV where HSE06 gives 4.2.", "At each structure's end our DFT code searched for a lower electronic state, with the net spin free. The atoms were held in that search, so it can miss a state that is lower only once they have moved. For the states that count it found none more than 0.03 eV lower.", "With r²SCAN, VASP also relaxed the states that are stable or nearly so in a larger supercell, of 160 atoms whose images lie 14.4 Å apart, and corrected them likewise. That changed their energies by +0.15 eV at +6, +0.07 eV at +5, +0.27 eV at +4, +0.29 eV at +3, +0.05 eV at +2, −0.01 eV at +1, −0.05 eV at 0, 0.00 eV at −1 and +0.04 eV at −2. DD-RSH-CAM wasn't run in that cell, and its energies at those charges are given the same changes. Any other charge takes the change of the nearest one that was repeated.", "Its levels in DD-RSH-CAM aren't settled, since not every run finished soundly.", "Counting from the valence-band top, the study from r²SCAN's energies, in HSE06's gap of 3.9 eV, has (+6/0) at 1.03 eV; (0/−2) at 3.72 eV. That puts (+6/0) 2.82 eV and (0/−2) 0.14 eV below HSE06's conduction-band bottom.", "These further numbers aren't settled. A state at a charge of +4 isn't counted, since in the hybrid even the atoms far from the defect moved a long way. If it is counted, then by DD-RSH-CAM's own states, at +6, +5, +4, +3, +2, +1, 0, −1 and −2, the metastable (+1/0) lies 0.79 eV above the valence-band top, (+6/0) lies 1.50 eV above the valence-band top, (0/−2) lies 0.30 eV below the conduction-band bottom and the uncounted state at a charge of +4 misses being stable by 0.75 eV."]}, "run_times": ["HSE06 single point, with a search for lower states, in our DFT code (80 atoms): 17 s on one H100.", "HSE06 relaxation, with a search for lower states, in our DFT code (80 atoms): 17 s on one H200.", "HSE06 band edges of the host in our DFT code (40 atoms): 43 s on 16 vCPUs (AMD EPYC).", "HSE06 relaxation of the host's own cell in our DFT code (40 atoms): 519 s on 8 vCPUs (Intel Xeon).", "HSE06 band edges of the host in our DFT code (40 atoms): 272 s on 8 vCPUs (Intel Xeon).", "HSE06 relaxation, with a search for lower states, in our DFT code, 11 runs (80 atoms): 893 to 3,030 s each on 8 vCPUs (AMD EPYC, Intel Xeon).", "DD-RSH-CAM single point, with a search for lower states, in our DFT code (80 atoms): 790 s on 8 vCPUs (AMD EPYC).", "DD-RSH-CAM relaxation, with a search for lower states, in our DFT code, 12 runs (80 atoms): 965 to 6,906 s each on 8 vCPUs (AMD EPYC, Intel Xeon).", "DD-RSH-CAM band edges of the host in our DFT code (40 atoms): 105 s on 16 vCPUs (AMD EPYC).", "DD-RSH-CAM relaxation of the host's own cell in our DFT code (40 atoms): 431 s on 8 vCPUs (AMD EPYC).", "DD-RSH-CAM band edges of the host in our DFT code (40 atoms): 444 s on 8 vCPUs (Intel Xeon).", "HSE06 single point, with a search for lower states, in our DFT code (80 atoms): 936 s on 8 vCPUs (Intel Xeon).", "HSE06 single point of a reference in our DFT code, 2 runs (2 to 32 atoms): 10 to 114 s each on 8 vCPUs (AMD EPYC).", "r²SCAN single point, with a search for lower states, in our DFT code, 4 runs (80 atoms): 80 to 204 s each on 8 vCPUs (AMD EPYC, Intel Xeon).", "r²SCAN single point of a reference in our DFT code, 2 runs (2 to 32 atoms): 9 to 12 s each on 8 vCPUs (AMD EPYC).", "G₀W₀ of the host in our DFT code (40 atoms): 79 s on 16 vCPUs (AMD EPYC).", "G₀W₀ of a doped supercell in our DFT code, 4 runs (80 atoms): 160 to 444 s each on 16 vCPUs (AMD EPYC, Intel Xeon)."]}